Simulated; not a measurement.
{"formula": "ZnB12O14(OH)10", "space_group": "P2_1/c", "property": "an insulator's optical gap, which is its quasiparticle gap less the exciton's binding", "method": {"name": "G₀W₀ with the Bethe–Salpeter equation, starting from the crystal as relaxed in r²SCAN+rVV10", "program": "dft", "as_run": ["Optical gap by G₀W₀ and the Bethe–Salpeter equation, in the DFT code, from r²SCAN's states on its structure from r²SCAN+rVV10. Spin–orbit coupling, phonons and the ions' screening are left out. G₀W₀'s gap includes the effect of the self-energy's off-diagonal terms."], "by_quantity": ["optical gap: G₀W₀ and the Bethe–Salpeter equation, for the lowest exciton, which may be dark or indirect"], "in_general": "The lowest singlet exciton's binding energy is taken off G₀W₀'s gap from r²SCAN. Spin–orbit coupling, phonons and the ions' screening are left out. The result missed 45 measured optical gaps above 3 eV by 0.4 eV on average, against HSE06's 0.8. It averaged 0.3 eV too low above 5 eV. Those tests extrapolated the basis, where this calculation takes the DFT code's correction for it, and their errors needn't hold where compact d or f levels form a band edge. None of these tests had the self-energy's off-diagonal terms. The DFT code calculates the quasiparticle levels and solves the equation. Our own scripts extrapolate both in k-points, apply the DFT code's correction for the incomplete basis and the effect of its off-diagonal terms, subtract the binding from the gap, and use the Wannier–Mott formula for an exciton that is too wide.", "caveats": ["No parameter was fitted to measurement, but r²SCAN is G₀W₀'s usual start here because it came nearest to measured gaps in tests, which may have included this crystal."]}, "caution": "Some of these results are doubtful; see the notes after them.", "structure": {"cell": {"a": 11.416, "b": 8.519, "c": 8.615, "beta": 102.65}, "sites": [["Zn", "2a", 0, 0, 0], ["H", "4e", 0.1827, 0.117, 0.3492], ["H", "4e", 0.2093, 0.6421, 0.5066], ["H", "4e", 0.2659, 0.5925, 0.0693], ["H", "4e", 0.3235, 0.2252, 0.7043], ["H", "4e", 0.41, 0.0988, 0.9317], ["B", "4e", 0.0201, 0.247, 0.7511], ["B", "4e", 0.0861, 0.5184, 0.2037], ["B", "4e", 0.1471, 0.2039, 0.557], ["B", "4e", 0.2825, 0.0396, 0.14], ["B", "4e", 0.3512, 0.6011, 0.897], ["B", "4e", 0.4745, 0.5987, 0.7077], ["O", "4e", 0.0106, 0.0775, 0.7678], ["O", "4e", 0.0495, 0.2133, 0.1], ["O", "4e", 0.0842, 0.6762, 0.222], ["O", "4e", 0.1309, 0.202, 0.3812], ["O", "4e", 0.1606, 0.455, 0.116], ["O", "4e", 0.1864, 0.5353, 0.5252], ["O", "4e", 0.2653, 0.2142, 0.1194], ["O", "4e", 0.2751, 0.0033, 0.3042], ["O", "4e", 0.3293, 0.6539, 0.0373], ["O", "4e", 0.3985, 0.0006, 0.1103], ["O", "4e", 0.4196, 0.1422, 0.8295], ["O", "4e", 0.4514, 0.8464, 0.3483]], "relaxed_in": "r²SCAN+rVV10", "starting_structure": "a measured one from the Crystallography Open Database"}, "values": {"optical_gap_by_G₀W₀_and_the_Bethe–Salpeter_equation_in_eV": 8.34, "energy_of_the_lowest_direct_exciton_by_G₀W₀_and_the_Bethe–Salpeter_equation_in_eV": 8.35, "excess_of_the_least_direct_gap_over_the_band_gap_by_G₀W₀_before_the_exciton_in_eV": 0, "binding_energy_of_the_exciton_that_the_optical_gap_counts_in_eV": 1.34, "band_gap_by_G₀W₀_before_the_exciton_in_eV": 9.68, "is_found_to_have_a_dark_or_weak_lowest_exciton_with_no_bright_line_within_0.4_eV_(counted_as_no_if_its_brightness_isn't_calculated)": true}, "notes_on_the_results": {"notes": ["Optical gap by G₀W₀ and the Bethe–Salpeter equation, in the DFT code, from r²SCAN's states on its structure from r²SCAN+rVV10. Spin–orbit coupling, phonons and the ions' screening are left out. G₀W₀'s gap includes the effect of the self-energy's off-diagonal terms.", "Band gap by G₀W₀: 9.68 eV, direct, at Γ. Other k-points, in another valley or along a flat band, lie so near an edge in energy that whether the gap is direct is too close to tell. Taken at face value, the valence band is about as high at the zone-boundary point k = (0.5, 0, 0) as at Γ. Here k is in the reciprocal axes of the conventional cell. The band gap includes +0.78 eV from the DFT code's correction for its incomplete basis, and −0.18 eV from the self-energy's off-diagonal terms, which let the bands mix. The Bethe–Salpeter equation is solved without either, and the binding energy is then adjusted by a rough estimate of their effect.", "On r²SCAN's bands, all moved by one shift, the equation binds the lowest singlet exciton by 1.40 eV below the least direct gap, with an electronic permittivity of 2.29 in the random-phase approximation, after numerical corrections to the 1.17 and 1.16 eV that meshes of 12 and 18 k-points give. On G₀W₀'s own levels, by a run on a coarse mesh, that becomes 1.34 eV.", "The lowest singlet is dark, with an oscillator strength under 0.0001 per nm³. It sets the optical gap all the same, since it can still absorb a little, by itself or with a phonon. The first bright line lies about 559 meV above it.", "Optical gap: 8.34 eV, with a numerical error of about 0.34 eV. That error's share from the basis isn't measured for this crystal, but is taken as 40% of G₀W₀'s correction for it, and at least 0.25 eV.", "Where r²SCAN mixes Zn's filled 3d levels into the valence top, the off-diagonal terms can undo part of that and raise the top, though no second code has checked by how much. Any remark on the bands' order is for the states before they mix.", "The compact d levels of Zn converge very slowly with the basis in GW, so where they form a band edge, the gap rests on the DFT code's correction for that basis, and may be off by a few tenths of an eV. But its accuracy isn't established for Zn, where the error may be larger.", "The self-energy's off-diagonal terms, which G₀W₀ usually leaves out, are included here. They change its band gap by −0.18 eV, and that figure may be off by an amount that isn't measured for this crystal."], "on_the_method": {"caveats": ["The compact d levels of Zn converge very slowly with the basis in GW, so where they form a band edge, the gap rests on the DFT code's correction for that basis, and may be off by a few tenths of an eV. But its accuracy isn't established for Zn, where the error may be larger.", "The self-energy's off-diagonal terms, which G₀W₀ usually leaves out, are included here. They change its band gap by −0.18 eV, and that figure may be off by an amount that isn't measured for this crystal."], "uncertainty_of_the_calculation": {"optical gap": "0.34 eV"}}}, "run_times": {"this_calculation": ["G₀W₀@r²SCAN quasiparticle energies with their ground state (94 atoms, 4 k-points, 2,058 bands, 100 eV screening cutoff): 2.1 min on 16 vCPUs (Intel Xeon).", "G₀W₀@r²SCAN quasiparticle energies with their ground state (94 atoms, 8 k-points, 2,058 bands, 100 eV screening cutoff): 1.8 min on 60 vCPUs (AMD EPYC).", "G₀W₀@r²SCAN quasiparticle energies without the basis correction, with their ground state (94 atoms, 8 k-points, 2,058 bands, 100 eV screening cutoff): 1.9 min on 16 vCPUs (Intel Xeon).", "G₀W₀@r²SCAN quasiparticle energies with the basis correction, with their ground state (94 atoms, 8 k-points, 1,209 bands, 100 eV screening cutoff): 1.9 min on 16 vCPUs (Intel Xeon).", "G₀W₀@r²SCAN quasiparticle energies with the basis correction and off-diagonal terms, with their ground state (94 atoms, 8 k-points, 1,209 bands, 100 eV screening cutoff): 2.5 min on 16 vCPUs (Intel Xeon).", "r²SCAN+rVV10 single point with band energies (94 atoms, 12 k-points, bands at 1 k-point): 26 s on 16 vCPUs (Intel Xeon).", "r²SCAN single point, 2 runs (94 atoms): 16 s (12 k-points) and 46 s (54 k-points) on 16 vCPUs.", "r²SCAN single point with band energies, 4 runs (94 atoms): from 33 s (12 k-points, bands at 21 k-points) to 1.7 min (12 k-points, bands at 60 k-points) on 16 vCPUs, summing to 4.1 min.", "r²SCAN DFPT permittivity and Born charges with their ground state (94 atoms, 18 k-points): 8.1 min on 16 vCPUs (AMD EPYC).", "BSE@r²SCAN singlet and triplet excitons with their ground state and RPA screening, 4 runs (94 atoms, 74 valence and 12 conduction bands, 657 empty bands in the screening, 50 eV screening cutoff): from 5.9 min (8 k-points) to 24 min (18 k-points) on 16 vCPUs (Intel Xeon), summing to 46 min.", "BSE@r²SCAN singlet and triplet excitons with their ground state and RPA screening (94 atoms, 8 k-points, 118 valence and 33 conduction bands, 2,142 empty bands in the screening, 110 eV screening cutoff): 15 min on 32 vCPUs (AMD EPYC).", "BSE@G₀W₀@r²SCAN singlet exciton with its quasiparticle energies and ground state (94 atoms, 12 k-points, 74 valence and 12 conduction bands, 1,856 empty bands in the screening, 100 eV screening cutoff): 44 min on 32 vCPUs (AMD EPYC).", "Together these used 51 vCPU-hours."]}}